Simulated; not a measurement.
{"formula": "Mg2Ir5SnB2", "space_group": "P4/mbm", "property": "plasma frequency and Fermi velocity", "method": {"name": "r²SCAN", "program": "The DFT code and BoltzTraP2 26.3.1", "known_error": "In our tests on 28 metals, its plasma frequencies missed the measured ones by 13% in the median and were mostly too high, most of all in the magnets Fe and FeSn, at 1.7 and 2.6 times the measured."}, "notes": ["BoltzTraP2 interpolated the bands from 1341 irreducible k-points. The sums over the Fermi surface are at 300 K, without spin–orbit coupling. The plasma frequency is Drude's, unscreened. All electrons are taken to have one mean free path λ, which isn't calculated. Correlations that make electrons heavier are left out."], "values": {"plasma_frequency_eV": 3.73, "rms_fermi_velocity_1e5_m_per_s": 7.58, "resistivity_times_mean_free_path_1e-16_ohm_m2": 28.2, "lowest_plasma_frequency_eV": 3.07, "highest_plasma_frequency_eV": 4.8, "resistivity_times_mean_free_path_along_best_axis_1e-16_ohm_m2": 17.7, "resistivity_times_mean_free_path_along_worst_axis_1e-16_ohm_m2": 40.0}, "structure": {"cell": {"a": 9.607, "c": 2.972}, "sites": [["Mg", "4g", 0.1764, 0.6764, 0], ["Ir", "2c", 0, 0.5, 0.5], ["Ir", "8j", 0.0723, 0.2224, 0.5], ["Sn", "2a", 0, 0, 0], ["B", "4g", 0.3779, 0.8779, 0]], "relaxed_in": "r²SCAN", "starting_structure": "a calculated one from the Alexandria database"}, "ground_state": {"method": "r²SCAN", "program": "dft", "energy_above_hull_meV_per_atom": 0, "magnetic_order": "none"}, "notes_on_the_results": {"notes": ["The plasma frequency is 3.07 eV in the ab plane and 4.80 along c, with a root mean square of 3.73. On their own k-mesh, these sums have 0.13 states per eV and atom at the Fermi level.", "The resistivity times λ is 40.0 × 10⁻¹⁶ Ω m² in the ab plane and 17.7 along c, with a harmonic mean of 28.2."]}, "run_times": {"this_property": ["r²SCAN single point with band energies, 10 runs (20 atoms, 144 k-points): from 11 s (bands at 96 k-points) to 80 s (bands at 670 k-points) on 16 vCPUs, summing to 6.0 min.", "BoltzTraP2, band interpolation and Boltzmann transport, 5 runs (20 atoms, 8 bands): from 3 s (42 irreducible k-points) to 15 s (1,341 irreducible k-points) on 4 vCPUs (Intel Xeon), summing to 36 s.", "Together these used 98 vCPU-minutes."]}}